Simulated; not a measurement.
{"formula": "Zr5TaRh6", "space_group": "C2/m", "property": "optical response and colour of a metal", "method": {"name": "r²SCAN", "program": "dft", "known_error": "In our tests on 21 metals, its reflectance near 633 nm missed the measured one by 4 percentage points in the median, but by 19 to 28 in copper, TiN and AuAl₂, and in an earlier test by 38 in VN."}, "notes": ["The spectrum is that of independent particles, without local fields or spin–orbit coupling. The free electrons' damping isn't calculated, but taken as 0.1 eV. The transitions between bands are smeared by 0.1 eV, and their lifetimes, which would smooth peaks and dips, are left out.", "A reflectance is a flat surface's at normal incidence, and the colour is that of its mirror reflection in daylight. They and ε are means over polarisations. The film is free-standing and has that mean ε, and the sunlight is AM1.5G. The sphere is far smaller than the wavelength, and a value for a range is a mean over photon energy. The dip is the lowest clear local minimum from 390 to 750 nm, and its place is only rough.", "The lowest plasmon is taken as the first energy at which ε₁ rises through zero with an ε₂ under 2, or under 5 if that zero is sharp. The strongest peak of energy loss can lie far higher. Over 8 eV ε₁ often grazes zero, so the plasmon can be many eV wide, and another zero could have counted. Its energy hasn't been tested against measurement."], "structure": {"cell": {"a": 15.363, "b": 4.303, "c": 6.627, "beta": 102.45}, "sites": [["Zr", "2a", 0, 0, 0], ["Zr", "4i", 0.3231, 0, 0.9113], ["Zr", "4i", 0.3247, 0, 0.4125], ["Ta", "2c", 0, 0, 0.5], ["Rh", "4i", 0.1406, 0, 0.3239], ["Rh", "4i", 0.1407, 0, 0.8169], ["Rh", "4i", 0.4999, 0, 0.2663]], "relaxed_in": "r²SCAN", "starting_structure": "a guess, made by putting other elements into another crystal's structure, and relaxing or resizing it with learned potentials"}, "values": {"unscreened_plasma_energy_of_free_electrons_eV": 3.65, "least_unscreened_plasma_energy_over_polarisations_eV": 2.3, "polarisation_of_plasmon_and_onset": "in the direction in which the crystal conducts best", "lowest_plasmon_eV": 12.63, "interband_onset_eV": null, "reflectance_percent": {"450 nm": 48, "550 nm": 51, "633 nm": 53, "650 nm": 53}, "permittivity_at_633_nm": {"ε1": 5.7, "ε2": 24}, "dip_in_reflectance": {"wavelength_nm": 410, "reflectance_percent": 45}, "interband_ε2": {"0.5 eV": 44, "0.75 eV": 40, "1 eV": 31, "1.25 eV": 26, "1.5 eV": 23, "2 eV": 24, "3 eV": 15, "5 eV": 14}, "colour_CIELAB": {"L*": 77, "a*": 1, "b*": 3, "C*": 3}, "sunlight_absorbed_by_an_opaque_piece_percent": 45, "daylight_through_a_10_nm_film_percent": 21, "width_of_hyperbolic_range_eV": 0.0, "absorption_of_a_small_sphere_in_water_um2_per_um3": {"400 to 700 nm": 12, "700 to 1350 nm": 4.7}, "mean_interband_ε2_from_800_to_2500_nm": 32}, "ground_state": {"method": "r²SCAN", "program": "dft", "energy_above_hull_meV_per_atom": 0, "magnetic_order": "none"}, "notes_on_the_results": {"notes": ["The free electrons' plasma energy is 3.65 eV (4.6 along c, 3.6 along b and 2.3 perpendicular to the bc plane). The plasmon is given for light polarised in the direction in which the crystal conducts best. That polarisation's ε₁ first rises through zero at 1.79 eV, but with an ε₂ of 17 that is too damped to count as a plasmon. The lowest zero that is sharp, or has little loss, is the plasmon at 12.63 eV.", "Up to 8 eV, the mean ε₂ of the transitions between bands has a local peak of 19 at 3.7 eV. For light polarised in the direction in which the crystal conducts best, the ε₂ of the transitions between bands is already over 1 at 0.3 eV, the lowest energy that is looked at, so no onset is given. A clear window, in which it stays under 1 just above the plasmon, is looked for only where the plasmon lies under 5 eV.", "At 633 nm, depending on the polarisation, the reflectance runs from 49 to 57%, a contrast of 8 points.", "The absorption of a small sphere of it in water has no strong, clear peak between 0.5 and 5 eV, but rises to 37 μm² per μm³ by 5 eV. The sphere's plasmon needs ε₁ near −3.5 and a small ε₂.", "From 0.36 eV to 1.79 eV, ε₁ is negative for one polarisation and positive for another, and that is the widest of several such stretches. But to count as hyperbolic it has to be larger in size than ε₂ in both, and no such range is 0.05 eV wide. Within that stretch it comes nearest at 0.57 eV, where ε is −35 + 64i along c and 22 + 41i perpendicular to the bc plane."]}, "run_times": {"this_property": ["r²SCAN single point with independent-particle optics (12 atoms, 288 k-points, 144-point k-mesh for the optics, 213 bands, k·p interpolation between the k-points): 85 s on 16 vCPUs (AMD EPYC)."]}}